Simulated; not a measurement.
{"formula": "CrSi", "space_group": "P2_13", "property": "dilute substitutional solute", "of": {"solute": "B", "on_the_site_of": "Si"}, "method": {"name": "r²SCAN supercell, relaxed in a fixed cell and corrected for its strain", "program": "dft", "known_error": "In pure non-magnetic metals, plain r²SCAN missed 22 measured heats of solution by 0.13 eV on average and up to 0.5, 32 changes of volume by 0.6 Å³ and up to 3.8, with transition metals' the worst, and 18 bindings with a vacancy by 0.07 eV and up to 0.2, and all three heats at saturation were 0.3 to 0.7 eV too high; no compound was checked; no magnet was checked in this functional."}, "notes": ["The remaining notes are on the crystal's structure and ground state.", "r²SCAN puts the magnetic metals Cr, Fe and Co too low in energy beside many of their compounds, so one that has been made can seem unstable, most of all where that element is among its competing phases.", "r²SCAN can give a metal moments that are too large, or that the real one lacks, and can choose the wrong order."], "caution": "Some of these results are doubtful; see the notes after them.", "structure": {"cell": {"a": 4.621}, "sites": [["Cr", "4a", 0.1114, 0.1114, 0.1114], ["Si", "4a", 0.4039, 0.4039, 0.4039]], "relaxed_in": "r²SCAN", "starting_structure": "a measured one from the Crystallography Open Database"}, "values": {"replaces": "Si", "heat_of_solution_from_its_element_eV": 1.03, "chemical_potential_of_the_replaced_atom_for_that_heat_from_its_element_eV": -0.33, "heat_of_solution_at_saturation_eV": 1.73, "change_of_volume_Å3_per_solute_atom": -6.2}, "ground_state": {"method": "r²SCAN", "program": "dft", "energy_above_hull_meV_per_atom": 70, "magnetic_order": "ferrimagnetic", "kind_of_order_is_decided_in_this_method": false}, "notes_on_the_results": {"notes": ["One atom of B took the place of one of Si in a ferrimagnetic supercell of 72 atoms that repeats every 10.4 Å, and the atoms were relaxed in the fixed cell. Each of two unlike sites was calculated.", "Its heat of solution on Si is 1.03 eV, counted from α-rhombohedral B (space group R-3m). By these energies the host lies above a mixture of other phases, and so can't grow in equilibrium. The conditions that those would set stand in for its growth, with a chemical potential, counted from the element at 0 K, of −0.33 eV for Si. The heat would be 1.04 eV on Si. At saturation the heat on Si is 1.73 eV, with chemical potentials, counted from the elements at 0 K, of −0.70 eV for B and −0.33 eV for Si, in equilibrium with solid Cr₅Si₃ (structure by analogy), solid CrSi₂ from the Materials Project and solid CrB from the Materials Project. That heat depends on how stable solid Cr₅Si₃ really is, for which only a predicted structure was used. The higher the heat at saturation, the less dissolves there. The other elements' sites weren't calculated, and may be cheaper. The host lies 70 meV per atom above its competing phases of other formulas, and is taken as level with them for the chemical potentials, which is a convention: setting them by the host and some of those phases could move a heat by many times that much.", "With the B on Si, relaxing moves the nearest atoms: 7 Cr by 0.11 Å inwards on average; 2 Si by under 0.01 Å. The B ends 0.14 Å off the site, and as nearest neighbours has 7 Cr at 2.16 to 2.62 Å and 2 Si at 2.67 Å. By the cell's stress and the host's bulk modulus, each atom of B would shrink the crystal by 6.2 Å³, or 50% of a mean atom's volume. For the fixed cell's strain, 0.01 eV has been taken off its energy there. The B has next to no moment. It changes the crystal's net moment by −0.07 μB.", "On Si the B would change the volume by −6.5 Å³, and has 7 Cr at 2.26 to 2.49 Å and 3 Si at 2.78 Å.", "No site between the atoms was calculated, and B usually prefers one in a metal. Each cell was relaxed again after the B had been pushed 0.3 Å off its place, so that no symmetry could hold it. That gained no more than 0.02 eV. A lower form may still have been missed. Zero-point motion and the entropy of vibrations are left out.", "The remaining notes are on the crystal's structure and ground state.", "The magnetic order is undecided, since the lowest states are too close to rank with confidence.", "In its magnetic order, a distortion strains the crystal by up to 0.7% and shifts atoms by up to 0.05 Å, which is averaged out in the structure that is given."]}, "run_times": {"this_property": ["Choice of a supercell: 2 s on 16 vCPUs (AMD EPYC).", "r²SCAN single point (8 atoms, 1,458 k-points, spin-polarised): 24 s on 16 vCPUs (Intel Xeon).", "r²SCAN single point, 4 runs (spin-polarised): from 19 s (8 atoms, 1,458 k-points) to 9.7 min (72 atoms, 162 k-points) on 16 vCPUs (AMD EPYC), summing to 14 min.", "r²SCAN relaxation in a fixed cell, 6 runs (72 atoms, 3×3×3 k-mesh, spin-polarised): from 99 s (5 steps) to 4.9 min (8 steps) on 16 vCPUs (AMD EPYC), summing to 20 min.", "Together these used 9.3 vCPU-hours.", "Its runs, timed or not, include those on the perfect crystal, but not any shared ones behind its elements' energies and its competing phases."]}}